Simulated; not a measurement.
{"formula": "Lu3Ga5O12", "space_group": "Ia-3d", "property": "dielectric response", "method": {"name": "r²SCAN perturbation theory, at 0 K", "program": "dft", "known_error": "In our tests against measurements, in r²SCAN, electronic permittivities of main-group and closed-shell compounds were typically 4% too high (65 crystals), and static ones under 20 were 4% off (85, mostly measured at room temperature)."}, "notes": ["The indices and the reflectance, at normal incidence, hold well below the gap and above the vibrations, and the polarisability is by Clausius and Mossotti's relation.", "Tensors have x along a and y in the plane of a and b, and a Born tensor is that of the atom at its site's listed position, with a row for each direction of the field. An element's sites are numbered in the structure's order.", "The listed frequencies are harmonic, at Γ and transverse, with each degenerate set given once. Stability away from Γ wasn't calculated.", "The remaining notes are on the crystal's structure and ground state.", "The gap in r²SCAN is typically 20 to 30% too narrow, by our tests."], "structure": {"cell": {"a": 12.172}, "sites": [["Lu", "24c", 0.125, 0, 0.25], ["Ga", "16a", 0, 0, 0], ["Ga", "24d", 0.375, 0, 0.25], ["O", "96h", 0.0266, 0.0569, 0.6505]], "relaxed_in": "r²SCAN", "starting_structure": "a calculated one from the Materials Project"}, "values": {"static_permittivity": 13.2, "electronic_permittivity": 3.88, "ionic_permittivity": 9.32, "refractive_index": 1.97, "principal_refractive_indices": [1.969, 1.969, 1.969], "birefringence": 0.0, "reflectance_below_the_gap": 0.107, "electronic_polarisability_Å3_per_formula_unit": 26.3, "static_permittivity_tensor": [[13.2, 0, 0], [0, 13.2, 0], [0, 0, 13.2]], "electronic_permittivity_tensor": [[3.88, 0, 0], [0, 3.88, 0], [0, 0, 3.88]], "born_charges_e": [{"site": "Lu", "mean": 3.75, "tensor": [[3.77, 0, 0], [0, 3.73, -0.09], [0, -0.09, 3.73]]}, {"site": "Ga1", "mean": 3.32, "tensor": [[3.32, 0.02, 0.22], [0.22, 3.32, 0.02], [0.02, 0.22, 3.32]]}, {"site": "Ga2", "mean": 2.77, "tensor": [[3.14, 0, 0], [0, 2.59, -0.06], [0, 0.06, 2.59]]}, {"site": "O", "mean": -2.18, "tensor": [[-2.11, 0, -0.11], [0.08, -2.09, 0.19], [-0.16, 0.16, -2.35]]}], "infrared_active_frequencies_cm-1": [81, 103, 111, 141, 196, 217, 255, 287, 301, 315, 369, 375, 415, 487, 601, 637, 704], "permittivity_that_each_adds": [0.03, 1.17, 0.11, 0.19, 0.04, 0.97, 0.25, 0.0, 3.21, 0.52, 0.72, 1.44, 0.0, 0.01, 0.31, 0.33, 0.02], "other_optical_frequencies_cm-1": [89, 93, 96, 99, 108, 112, 116, 119, 136, 136, 141, 143, 161, 162, 163, 175, 180, 189, 212, 220, 225, 225, 234, 236, 253, 255, 263, 265, 266, 272, 281, 297, 300, 309, 318, 321, 325, 332, 334, 346, 347, 353, 355, 373, 392, 394, 398, 401, 411, 419, 432, 444, 465, 481, 487, 488, 493, 501, 511, 516, 524, 535, 564, 588, 610, 613, 623, 654, 654, 669, 678, 695, 714, 736, 738, 740, 755, 757, 761, 763], "highest_polar_longitudinal_frequency_cm-1": 726}, "ground_state": {"method": "r²SCAN", "program": "dft", "energy_above_hull_meV_per_atom": 0, "magnetic_order": "none"}, "notes_on_the_results": {"notes": ["Of the 9.32 that the ions add to the mean permittivity, 3.21 comes from the vibration at 301 cm⁻¹ (kinetic energy 73% O and 21% Ga), 1.44 from that at 375 cm⁻¹ (63% O and 37% Ga) and 1.17 from that at 103 cm⁻¹ (48% Ga, 40% Lu and 12% O). The polar vibrations' mean frequency, weighted by what each adds and taken over inverse squares, is 209 cm⁻¹.", "The lowest optical vibration's kinetic energy is 84% Lu, and the highest one's 90% O.", "The structure's symmetry forbids piezoelectricity."]}, "run_times": {"this_property": ["r²SCAN DFPT Γ-point phonons, permittivity and Born charges with their ground state (80 atoms, 3×3×3 k-mesh, further k-points of its own for the field's response): 8.7 min on 16 vCPUs (AMD EPYC)."]}}